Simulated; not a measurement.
{"formula": "Fe6OF11", "space_group": "Cm", "property": "refractive index and optical absorption", "method": {"name": "r²SCAN+U by independent particles, moved to HSE06's gap, without excitons, local fields, phonons or spin–orbit coupling", "program": "dft", "known_error": "We have no test on magnets, and in our tests on 54 other crystals with direct gaps over 1.2 eV, it missed the refractive index measured below the gap by 3% on average."}, "notes": ["In a magnet one shift for all transitions is crude, and those within an ion's own shell, which colour many such crystals, are missing.", "The onsets share the error of HSE06's gap. In our tests on 44 magnetic insulators of 3d metals, HSE06 missed the measured gap, mostly an edge of absorption, by 0.7 eV on average, and was usually too wide.", "The remaining notes are on the crystal's structure and ground state.", "In our tests on five chlorides and bromides, the gap in r²SCAN with a U was up to 1.5 eV too narrow. We have tested no fluoride, whose gap may be several eV too narrow.", "r²SCAN+U can choose the wrong magnetic order, or give one to a crystal that really has none.", "With a U, an order of the d orbitals can distort a crystal far more than it really does."], "caution": "Some of these results are doubtful; see the notes after them.", "structure": {"cell": {"a": 6.608, "b": 6.691, "c": 9.795, "beta": 90.44}, "sites": [["Fe", "2a", 0, 0, 0], ["Fe", "2a", 0.0003, 0, 0.6649], ["Fe", "2a", 0.0292, 0, 0.331], ["Fe", "2a", 0.4908, 0, 0.179], ["Fe", "2a", 0.4935, 0, 0.4926], ["Fe", "2a", 0.5043, 0, 0.8347], ["O", "2a", 0.3181, 0, 0.3208], ["F", "2a", 0.3022, 0, 0.6682], ["F", "2a", 0.3076, 0, 0.0087], ["F", "2a", 0.697, 0, 0.0114], ["F", "2a", 0.699, 0, 0.6658], ["F", "2a", 0.7199, 0, 0.316], ["F", "4b", 0.0019, 0.2011, 0.8357], ["F", "4b", 0.0064, 0.2007, 0.4999], ["F", "4b", 0.0112, 0.2069, 0.1595]], "relaxed_in": "r²SCAN+U (U = 2.5 eV on Fe)", "starting_structure": "a calculated one from the Alexandria database"}, "values": {"refractive_index_at_long_wavelengths": 1.65, "electronic_permittivity": 2.73, "refractive_index_at_589_nm": 1.78, "refractive_index_at_589_nm_by_polarisation": {"along b": 1.64, "at 34° from a": 1.68, "at 33° from c": 1.99}, "birefringence_at_long_wavelengths": 0.127, "birefringence_at_589_nm": 0.345, "abbe_number": null, "onset_of_direct_absorption_at_1_per_μm_eV": 2.1, "onset_above_band_gap_eV": 0.14, "onset_of_direct_absorption_at_10_per_μm_eV": 3.1, "direct_absorption_at_589_nm_per_μm": 1.0, "efficiency_of_an_ideal_solar_cell_0.5_μm_thick_by_direct_absorption_percent": 6.5}, "ground_state": {"method": "r²SCAN+U", "program": "dft", "energy_above_hull_meV_per_atom": 21, "magnetic_order": "antiferromagnetic"}, "notes_on_the_results": {"notes": ["Every transition is moved up by 0.60 eV, which makes the least direct gap 1.97 eV, as in HSE06. That is also its band gap. The calculated cell, of 36 atoms, is nearly 6 copies of a smaller one, whose bands it folds together, so the least direct gap here may be an indirect gap of that smaller cell.", "The transition across r²SCAN+U's least direct gap is forbidden or nearly so: its Kane energy 2|p|²/m is under 0.01 eV. No transition at that point up to 3.0 eV higher has a mean Kane energy of 1 eV.", "Some polarisation reaches 1 per μm at 2.09 eV, but from 2.22 to 2.93 eV none does, and only at 3.09 eV do they all. The first polarisation lies at 24° from c and the last at 39° from a, 76° apart. In between, the strongest absorption falls back to 0.01 per μm, at 2.62 eV.", "Up to 9 eV, the mean ε₂, smoothed by 0.1 eV, has 5 peaks, of which the lowest in energy and the most prominent are 1.1 at 3.2 eV, 1.1 at 3.9 eV, 1.0 at 4.9 eV and 0.99 at 7.1 eV.", "Light of 589 nm lies above the direct gap, so the index there is the real part of a complex one, which we haven't tested and which can change fast with the wavelength. The mean index rises by 0.0289 from 656 to 486 nm, for an Abbe number of 26.9, which doesn't count, since the crystal absorbs at or near those wavelengths.", "Sunlight (AM1.5G) offers 15.3 mA/cm² above the band gap of 1.97 eV, of which a film 500 nm thick on a mirror, with no reflection at its front, absorbs 4.3. With only the radiative loss of a perfect absorber with that gap, a film's efficiency would be 6.5%.", "A weaker band lies below the main absorption, and the onset at 1 per μm may be either's.", "The remaining notes are on the crystal's structure and ground state.", "The crystal's relaxation began in space group Amm2 with 18 atoms in the primitive cell, and didn't keep that symmetry."]}, "run_times": {"this_property": ["HSE06 single point with band energies (36 atoms, 21 k-points, bands at 8 k-points, spin-polarised): 3.6 min on 32 vCPUs (Intel Xeon).", "r²SCAN+U single point with independent-particle optics (36 atoms, 98 k-points, 337 bands, k·p interpolation between the k-points, spin-polarised): 9.1 min on 16 vCPUs (Intel Xeon).", "r²SCAN+U single point with independent-particle optics (36 atoms, 98 k-points, 1 k-point for the optics, 105 empty bands, spin-polarised): 15 min on 16 vCPUs (Intel Xeon).", "Together these used 8.3 vCPU-hours."]}}